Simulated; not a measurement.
{"formula": "BiZnF5", "space_group": "P2_1/c", "property": "refractive index and optical absorption", "method": {"name": "r²SCAN with spin–orbit coupling, by independent particles, with the shift that would give HSE06's gap without the coupling, and without excitons, local fields or phonons", "program": "dft", "known_error": "In our tests it missed 15 measured gaps of compounds of Tl, Pb or Bi by 0.4 eV on average, mostly too low, and eight refractive indices were 4% too high."}, "notes": ["Each transition is smeared by 0.1 eV, which limits how well an onset is placed.", "The remaining notes are on the crystal's structure and ground state.", "Without spin–orbit coupling, the gap in r²SCAN of a compound of Pb, Bi or Po can be far wider than the real one, as it is in PbTe and Bi₂Te₃.", "With spin–orbit coupling a gap in r²SCAN is usually too narrow, so it needn't be nearer the real one than the gap without."], "structure": {"cell": {"a": 4.919, "b": 9.944, "c": 8.16, "beta": 94.99}, "sites": [["Bi", "4e", 0.0475, 0.2428, 0.4013], ["Zn", "4e", 0.4491, 0.5096, 0.3001], ["F", "4e", 0.1291, 0.6321, 0.33], ["F", "4e", 0.2317, 0.1543, 0.6974], ["F", "4e", 0.228, 0.6039, 0.7029], ["F", "4e", 0.3401, 0.1038, 1.0011], ["F", "4e", 0.4475, 0.1287, 0.3755]], "relaxed_in": "r²SCAN", "starting_structure": "a calculated one from the Alexandria database"}, "values": {"refractive_index_at_long_wavelengths": 1.67, "electronic_permittivity": 2.77, "refractive_index_at_589_nm": 1.69, "refractive_index_at_589_nm_by_polarisation": {"at 31° from c": 1.67, "along b": 1.69, "at 36° from a": 1.71}, "birefringence_at_long_wavelengths": 0.042, "birefringence_at_589_nm": 0.046, "abbe_number": 40, "onset_of_direct_absorption_at_1_per_μm_eV": 5.84, "onset_above_band_gap_eV": 0.33, "onset_of_direct_absorption_at_10_per_μm_eV": 6.0, "direct_absorption_at_589_nm_per_μm": 0, "efficiency_of_an_ideal_solar_cell_0.5_μm_thick_by_direct_absorption_percent": 0.0}, "ground_state": {"method": "r²SCAN", "program": "dft", "energy_above_hull_meV_per_atom": 63, "magnetic_order": "none"}, "notes_on_the_results": {"notes": ["Every transition is moved up by 1.19 eV, which without the coupling would make the least direct gap 6.11 eV, as in HSE06. The coupling narrows r²SCAN's least direct gap by 0.43 eV, to 4.50 eV, which the shift makes 5.68 eV. It narrows r²SCAN's band gap by 0.42 eV, and the same change turns the 5.94 eV in HSE06 into 5.52 eV.", "The polarisations' onsets lie close together: their spread, from where one reaches 1 per μm to where all do, is 0.07 eV.", "Up to 13 eV, the mean ε₂, smoothed by 0.1 eV, has peaks of 3.0 at 6.4 eV, 3.0 at 8.3 eV and 3.1 at 9.4 eV.", "Without the coupling, by the same functional and shift, absorption would reach 1 per μm at 6.41 eV, which is 0.47 eV above its band gap of 5.94 eV; the spread between polarisations would be 0.35 eV; the index at 589 nm would be 1.66; the Abbe number would be 47.8; a film's efficiency would be 0.0%."]}, "run_times": {"this_property": ["r²SCAN single point (28 atoms, 36 k-points): 22 s on 4 vCPUs (Intel Xeon).", "HSE06 single point with band energies (28 atoms, 16 k-points, bands at 4 k-points): 41 s on 16 vCPUs (Intel Xeon).", "r²SCAN+SOC single point with band energies (28 atoms, 36 k-points, with a search for the band edges over many further k-points): 45 s on 16 vCPUs (Intel Xeon).", "r²SCAN+SOC single point with independent-particle optics (28 atoms, 64 k-points, 512-point k-mesh for the optics, 418 bands): 8.9 min on 16 vCPUs (AMD EPYC).", "r²SCAN single point with independent-particle optics, 2 runs (28 atoms, 209 bands): 60 s (54 k-points, k·p interpolation between the k-points) and 71 s (64 k-points, 512-point k-mesh for the optics) on 16 vCPUs.", "Together these used 3.4 vCPU-hours."]}}